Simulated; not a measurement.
{"formula": "AgI", "space_group": "P6_3mc", "property": "relaxed structure and ground state", "method": {"name": "r²SCAN0", "program": "dft", "in_general": "The crystal is relaxed with density functional theory in a plane-wave PAW code, using r²SCAN0, a hybrid of r²SCAN with a quarter of exact exchange, with spin. DFT starts from a learned potential's guess (PET-MAD or PET-OMat) where that lies near the starting structure, and from the starting structure too where the guess goes far. A few collinear magnetic orders are tried wherever a moment survives, and the relaxation keeps the starting symmetry unless such an order lowers it. All this is at 0 K, for perfectly ordered crystals, without zero-point energy, spin–orbit coupling, a Hubbard U or long-range dispersion forces. Here r²SCAN relaxes each crystal first and searches its magnetic orders. r²SCAN0 then relaxes it again on a coarser k-mesh, and its energy is corrected to the usual mesh by the change that r²SCAN shows between the two. In HSE06, where we tested it, that leaves an error of about 2 meV per atom in an insulator, and up to 20 in a metal. Where both functionals give a crystal no moments and a gap of over 0.15 eV, and r²SCAN shows that the coarser mesh displaces its structure, that is corrected in the same way.", "caveats": ["Spin–orbit coupling, which is left out, may narrow this gap. In our tests on 207 iodides, pooled over methods from PBE and r²SCAN to hybrids and G₀W₀, it took 0.2 eV off the gap in the median, and up to 0.5."]}, "structure": {"cell": {"a": 4.664, "c": 7.603}, "sites": [["Ag", "2b", "1/3", "2/3", 0], ["I", "2b", "1/3", "2/3", 0.3753]], "relaxed_in": "r²SCAN0", "starting_structure": "a measured one from the Crystallography Open Database", "before_relaxation": {"space_group": "P6_3mc", "cell": {"a": 4.59, "c": 7.52}, "sites": [["Ag", "2b", "1/3", "2/3", 0], ["I", "2b", "1/3", "2/3", 0.37]]}}, "values": {"volume_Å3_per_atom": 35.8, "density_g_per_cm3": 5.44, "formation_energy_eV_per_atom": -0.463, "band_gap_eV": 3.49, "least_direct_gap_eV": 3.49, "magnetic_order": "none"}, "measured": ["Measured at an unlisted temperature: a = 4.590 Å and c = 7.520 Å (Helmholz, The Journal of Chemical Physics, 1935; COD 1011025). Cells that old were often given in kX units, and so may be 0.2% too short. The relaxed volume is 4.4% larger. In the measured cell, the relaxed fractional coordinates put every atom within 0.02 Å of its measured place."], "notes_on_the_results": {"notes": ["Relaxed AgI: space group P6_3mc, 4 atoms in the primitive cell, 35.80 Å³ per atom, 5.44 g/cm³", "Neighbours: Ag has 4 I at 2.85 Å [AgI₄ tetrahedron]. I has 4 Ag at 2.85 Å.", "Formation energy: −0.463 eV per atom, from fcc Ag (space group Fm-3m) and solid I₂ (space group Cmce).", "Magnetism: no moments.", "r²SCAN had relaxed the crystal to 35.57 Å³ per atom.", "Band gap (r²SCAN0): 3.49 eV, direct, at Γ. Spin–orbit coupling, which is left out, may narrow this gap. In our tests on 207 iodides, pooled over methods from PBE and r²SCAN to hybrids and G₀W₀, it took 0.2 eV off the gap in the median, and up to 0.5. On this structure r²SCAN's gap is 1.86 eV, and direct."]}, "run_times": {"this_calculation": ["The learned potential PET-MAD, first guess at the structure, which DFT may not use (4 atoms): 11 s on 4 vCPUs (AMD EPYC).", "r²SCAN single point, 3 runs (4 atoms): from 2 s (48 k-points) to 9 s (320 k-points) on 4 vCPUs, summing to 18 s.", "r²SCAN relaxation, 2 runs (4 atoms): 9 s (75 k-points, 5 steps) and 15 s (320 k-points, 4 steps) on 4 vCPUs (AMD EPYC).", "r²SCAN0 relaxation (4 atoms, 48 k-points, 4 steps): 26 s on 16 vCPUs (AMD EPYC).", "r²SCAN single point with band energies, 2 runs (4 atoms, 75 k-points): 2 s (bands at 3 k-points) and 6 s (bands at 60 k-points) on 4 vCPUs (AMD EPYC).", "r²SCAN0 single point (4 atoms, 75 k-points): 7 s on 16 vCPUs (AMD EPYC).", "Together these used 13 vCPU-minutes."]}}